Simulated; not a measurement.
{"molecule": "GaH2(PH3)", "what": "The cross section and rate for the ionisation of dihydrido(phosphine)gallium by electrons, with its polarisability, in the gas", "formula": "H5GaP", "ligands": {"PH3": "phosphine"}, "about": "Each species is calculated as one molecule in vacuum, in its lowest form found. Molecules are chosen to fill series, and some have never been made.", "series": ["The ions of MH2(PH3), in the gas", "The ions of Ga(PH3)X2, in the gas", "The ions of GaH2L (L neutral), in the gas", "The ions of GaHₙ(PH3), in the gas"], "method": {"structure": "The lowest form found of the neutral, a doublet, from starts that the learned potential OrbMol-v2 proposed. It was relaxed in ωB97X-D3(BJ), in PySCF.", "cross_section": "The binary-encounter-Bethe (BEB) model of Kim and Rudd (Phys. Rev. A 50, 3954), a formula with no fitted constant, on the binding and kinetic energies of Hartree–Fock orbitals from PySCF 2.15.1. Those are in def2-TZVP. The level with the largest share (99%) of the orbital that ωB97X-D3(BJ)'s ion lacks is moved to ωB97M-V's vertical ionisation energy, as is any that lies above that, and the others keep Hartree–Fock's energies, which are often too deep. The rates depend strongly on those levels, so they're rougher than the peak. It's the total over all the ions that a collision gives, but leaves out excitation followed by autoionisation. Orbitals of like energies are listed together. Atoms beyond Ne have that basis uncontracted, and SBKJC core potentials, after Huo and Kim (Chem. Phys. Lett. 319, 576). Ionisation from those cores is left out.", "on_G₀W₀'s_levels": "The same sum, on ωB97X-D3(BJ)'s orbitals in that basis, with their binding energies from PySCF's G₀W₀ (density-fitted, by analytic continuation), and with no level moved. Each estimates a band of the photoelectron spectrum, without spin–orbit coupling, though beyond about 20 eV a real band often breaks up into satellites. Levels that DFT puts deeper than 40 eV only keep DFT's energies, and are marked so. A level's make-up is Löwdin's, in the free atoms' orbitals. Each spin has levels of its own, which only roughly stand for the ion's multiplets.", "dipole_and_polarisability": "ωB97M-V without its VV10 term, in PySCF, with all electrons in x2c-TZVPPall and diffuse functions. The polarisability is the electronic part alone, from the dipole in small static fields."}, "checks_against_measurements": ["On 13 measured peak cross sections of main-group molecules (etchants, CO2 and halides of Si, Ga, Ge and Sn), BEB on Hartree–Fock's levels is off by a mean of 1.54 Å² (20.6%), and it misses the limits that were set beforehand (20% in values, 50% in their differences, and 85% of those with the right sign). Its mean signed error is -9.8%, and its largest is 3.71 Å². Its differences between related molecules are 38% off, and 10 of the 11 that are clearly not zero have the right sign. On those 13, BEB on G₀W₀'s levels is off by 22.7%, and misses the limits too. On 7 more (alcohols, oxides of nitrogen and C2H2), which are too few to judge, the two are off by 12.5% and 20.6%, or 16.1% and 19.5% with a rough value for SiMe4.", "The rates, and the cross sections away from the peak, aren't checked.", "On 240 measured photoelectron bands up to 20 eV, of 50 small closed-shell molecules with no metal (matched in order), G₀W₀ is off by a mean of 0.24 eV (1.6%) and at most 1.0 eV, which passes the limit of 3% that was set beforehand. On 58 measured first bands of closed shells, many with heavy atoms, G₀W₀ is off by a mean of 0.15 eV (1.3%) and at most 0.5 eV, which passes the limit of 3% that was set beforehand. Radicals' aren't checked.", "On 16 measured polarisabilities (of hydrides, halides, three metallocenes and OsO4), ωB97M-V is off by a mean of 0.31 Å³ (3.6%), which passes the limit of 6% that was set beforehand, as do its trends. It had no case like this one, so this counts as unchecked."], "vertical_ionisation_energy_eV": {"ωB97M-V": 6.69, "PBE0-D3(BJ)": 6.76, "r²SCAN-D4": 6.9, "B2GP-PLYP-D3(BJ)": 6.67, "CCSD(T)": 6.71}, "Hartree–Fock_orbitals_[binding_eV,kinetic_eV,electrons]": [[6.9, 16.0, 1, "moved to the ionisation energy"], [10.8, 20.1, 1], [11.1, 19.7, 1], [11.4, 20.9, 1], [11.7, 20.7, 1], [15.5, 16.3, 2], [15.8, 16.8, 3], [16.4, 15.1, 1], [24.8, 11.3, 2], [30.9, 351.2, 10], [122.2, 166.8, 6], [178.1, 88.6, 2]], "BEB_cross_section_Å²": {"8 eV": 0.348, "10 eV": 0.838, "12 eV": 1.42, "15 eV": 2.58, "20 eV": 4.65, "30 eV": 7.22, "50 eV": 8.9, "70 eV": 8.97, "100 eV": 8.4, "200 eV": 6.42, "500 eV": 3.79, "1000 eV": 2.35}, "its_peak": {"eV": 61, "Å²": 9.03}, "BEB_rate_coefficient_for_Maxwellian_electrons_m³_per_s": {"kT = 2 eV": {"value": 9.8e-16, "with_the_methods'_highest_and_lowest_ionisation_energies": [8.6e-16, 9.9e-16]}, "kT = 3 eV": {"value": 4.6e-15, "with_the_methods'_highest_and_lowest_ionisation_energies": [4.2e-15, 4.7e-15]}, "kT = 5 eV": {"value": 2e-14, "with_the_methods'_highest_and_lowest_ionisation_energies": [1.9e-14, 2e-14]}, "kT = 10 eV": {"value": 8e-14, "with_the_methods'_highest_and_lowest_ionisation_energies": [7.8e-14, 8e-14]}}, "on_G₀W₀'s_levels": {"G₀W₀_levels_[binding_eV,kinetic_eV,electrons,make-up]": [[6.7, 17.6, 1, "65% Ga 4p"], [10.3, 22.0, 1, "61% H 1s, 35% Ga 4p"], [10.7, 22.1, 1, "62% H 1s, 34% Ga 4p"], [11.0, 22.8, 1, "42% P 3p, 27% H 1s"], [11.2, 22.8, 1, "43% P 3p, 27% H 1s"], [14.6, 17.1, 1, "40% Ga 4s, 30% H 1s"], [15.0, 16.8, 4, "50% H 1s, 46% P 3p"], [15.1, 16.5, 1, "45% Ga 4s, 29% H 1s"], [22.1, 17.5, 2, "55% P 3s, 35% H 1s"], [25.2, 351.3, 10, "99% Ga 3d"], [104.4, 165.7, 6, "100% Ga 3p", "DFT's"], [155.2, 87.9, 2, "99% Ga 3s", "DFT's"]], "BEB_cross_section_Å²": {"8 eV": 0.321, "10 eV": 0.787, "12 eV": 1.48, "15 eV": 2.69, "20 eV": 5.01, "30 eV": 7.79, "50 eV": 9.58, "70 eV": 9.64, "100 eV": 9.04, "200 eV": 6.96, "500 eV": 4.15, "1000 eV": 2.58}, "its_peak": {"eV": 60, "Å²": 9.71}, "BEB_rate_coefficient_for_Maxwellian_electrons_m³_per_s": {"kT = 2 eV": 9.7e-16, "kT = 3 eV": 4.7e-15, "kT = 5 eV": 2.1e-14, "kT = 10 eV": 8.5e-14}, "agreement": "Its first level, at 6.71 eV, is within 1% of ωB97M-V's vertical ionisation energy. Its peak is 8% above that on Hartree–Fock's levels, and its rate at kT = 3 eV is 3% above theirs."}, "in_ωB97M-V": {"dipole_moment_D": 3.54, "mean_polarisability_Å³": 11.4}, "atoms_in_ωB97X-D3(BJ)_Å": "Ga 0.000 0.000 0.000; H -0.445 -1.349 0.688; H 0.027 1.377 0.771; P 2.412 -0.413 -0.294; H 3.396 -0.618 0.700; H 2.706 -1.525 -1.101; H 3.076 0.581 -1.033", "run_times": ["ωB97X-D3(BJ) relaxations of a neutral species, with its vibrations, and its single points in four functionals and with spin–orbit coupling, and its ions at that structure, its Hartree–Fock orbitals and its dipole in small fields, in PySCF (7 atoms): 217 s on 4 vCPUs (Intel Xeon).", "ωB97X-D3(BJ) single points of a neutral and its cation, with the neutral's Hartree–Fock orbitals and G0W0 levels, in PySCF (7 atoms): 46 s on 4 vCPUs (AMD EPYC)."]}